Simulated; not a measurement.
{"formula": "La2MgFeC", "space_group": "P4/mmm", "property": "altermagnetism and spin splitting", "method": {"name": "r²SCAN", "program": "dft", "known_error": "Its classing of a given order agreed with a second analysis for all 137 antiferromagnets in our tests, so it is as sure as the calculated order and structure."}, "notes": ["In the calculated order, spins are opposed in all of the Fe–Fe pairs at 3.80 Å and in none at 5.47 Å. The real crystal's pattern can be another.", "The remaining notes are on the crystal's structure and ground state.", "r²SCAN puts the magnetic metals Cr, Fe and Co too low in energy beside many of their compounds, so one that has been made can seem unstable, most of all where that element is among its competing phases.", "r²SCAN can give a metal moments that are too large, or that the real one lacks, and can choose the wrong order."], "structure": {"cell": {"a": 5.47, "c": 3.799}, "sites": [["La", "2e", 0, 0.5, 0.5], ["Mg", "1a", 0, 0, 0], ["Fe", "1c", 0.5, 0.5, 0], ["C", "1d", 0.5, 0.5, 0.5]], "relaxed_in": "r²SCAN", "starting_structure": "a calculated one from the Alexandria database"}, "values": {"is_altermagnet": false, "largest_spin_moment_within_a_sphere_μB": 2.14}, "ground_state": {"method": "r²SCAN", "program": "dft", "energy_above_hull_meV_per_atom": 92, "magnetic_order": "antiferromagnetic"}, "notes_on_the_results": {"notes": ["It isn't an altermagnet, since a translation takes one spin's atoms to the other's, which makes the two spins' bands the same at every k-point. None of the orders that were searched is one."]}}